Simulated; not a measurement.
{"formula": "GeTe", "space_group": "R3m", "property": "a dopant's or impurity's charge states, levels and formation energy", "of": {"defect": "interstitial Pt"}, "series": ["Guests between the atoms in GeTe (R3m)", "Pt between the atoms in different crystals"], "results": {"r²SCAN+rVV10": {"method": {"name": "r²SCAN+rVV10 supercell at one k-point, searched from several starting structures in PBEsol, corrected for its size, and set against HSE06's band edges, with the energies of the states that are stable or nearly so from a larger supercell of 100 atoms at four k-points", "program": "VASP 6.6.1 for the supercells and the alignment of the band edges, and our DFT code for the host's permittivities, gap in HSE06 and competing phases, with our own scripts for the search, the relaxations and the size correction", "known_error": "As it's run here, against 10 measured levels of interstitials (all in Si or Ge), this method was 0.08 eV off on average, or 7% of the gap (18% at worst), where guessing mid-gap is 27% off. Any that it didn't find in the gap (2) count as at its edge. That passed our mark. As it's run here, against 33 measured levels of 4d and 5d metals on a site (21 in Si or Ge), this method was 0.18 eV off on average, or 14% of the gap (35% at worst), and mostly too high, where guessing mid-gap is 26% off. Any that it didn't find in the gap (5) count as at its edge. That passed our mark. For impurities of all sorts it missed our pass mark in Ge, since it lacked over a fifth of the levels and it often mistook the change from one guest to another: 29 levels were 24% of the gap off on average, and mostly too high. The tests of the method as it's run here weren't blind: the calculation, and our rules for which values count, were refined after results on those cases had been seen, though nothing was fitted to them. Formation energies were checked only for 8 interstitial 3d metals in Si, and were 0.43 eV (16%) from measured ones on average, and mostly too low.", "formation_energies": "They are VASP's, all raised by 0.01 eV, which is our DFT code's difference from it on single points at a charge of 0, each with its own elements. That is because VASP's PAW files here are lighter."}, "values": {"host_band_gap_in_HSE06_eV": 0.72, "stable_charges": [0], "further_charges_may_be_stable": true, "transition_levels": [], "formation_energy_with_fermi_level_at_valence_band_top_eV": {"+2": 2.34, "+1": 2.23, "0": 2.12}, "formation_energy_with_fermi_level_in_mid_gap_eV": 2.12, "growth_for_these_energies": {"favours_the_defect": "most", "chemical_potentials_from_elements_at_0_K_eV": {"Pt": -1.45}, "in_equilibrium_with": ["solid PtGeTe (structure by analogy)"]}}, "bader_charges": {"method": "Bader's partition of r²SCAN+rVV10's density in our DFT code, on VASP's structures and spins, in units of e. They are usually much smaller than formal charges.", "by_the_cell's_charge": {"0": {"guest": -0.65, "nearest_neighbours": [{"element": "Ge", "count": 2, "mean_charge": 0.45, "in_the_perfect_crystal": 0.39}, {"element": "Te", "count": 2, "mean_charge": -0.21, "in_the_perfect_crystal": -0.39}]}}}, "second_code": {"method": "Our DFT code repeated the stable states in r²SCAN+rVV10 as single points on VASP's structures and spins, with its own PAW files and its own energies of the elements. It then searched each for a lower electronic state, with the spin free and the atoms held. The structures, the band edges, any change in a larger supercell and any hydrogen-like estimate are taken from the first calculation, so those aren't checked.", "formation_energy_from_the_elements_in_mid_gap": {"VASP_eV": 0.67, "dft_eV": 0.68, "difference_as_percent": 2.1}, "search_by_charge": {"0": "It found no state more than 0.05 eV lower."}}}, "HSE06": {"method": {"name": "HSE06 supercell at one k-point, with the atoms relaxed from where r²SCAN+rVV10 left them after a search in PBEsol, and corrected for its size, with r²SCAN+rVV10's changes of energy in a larger supercell of 100 atoms at four k-points", "program": "Our DFT code, after the semilocal runs in VASP 6.6.1, with our own scripts for the search, the relaxations and the size correction", "known_error": "As it's run here, against 9 measured levels of interstitials (all in Si or Ge), this method was 0.13 eV off on average, or 12% of the gap (28% at worst), where guessing mid-gap is 26% off. Any that it didn't find in the gap (2) count as at its edge. That missed our pass mark, since it lacked over a fifth of the levels. It gave no value for 1 more. As it's run here, against 33 measured levels of 4d and 5d metals on a site (21 in Si or Ge), this method was 0.12 eV off on average, or 10% of the gap (32% at worst), and mostly too high, where guessing mid-gap is 26% off. Any that it didn't find in the gap (6) count as at its edge. That passed our mark. For impurities of all sorts it missed our pass mark in Ge, since it lacked over a fifth of the levels and it often mistook the change from one guest to another: 30 levels were 24% of the gap off on average, and mostly too high. The tests of the method as it's run here weren't blind: the calculation, and our rules for which values count, were refined after results on those cases had been seen, though nothing was fitted to them."}, "values": {"host_band_gap_eV": 0.72, "stable_charges": [0], "further_charges_may_be_stable": true, "transition_levels": []}}, "DD-RSH-CAM": {"method": {"name": "DD-RSH-CAM supercell at one k-point, with the atoms relaxed from where r²SCAN+rVV10 left them after a search in PBEsol, and corrected for its size, with r²SCAN+rVV10's changes of energy in a larger supercell of 100 atoms at four k-points", "program": "Our DFT code, after the semilocal runs in VASP 6.6.1, with our own scripts for the search, the relaxations and the size correction", "known_error": "As it's run here, against 9 measured levels of interstitials (all in Si or Ge), this method was 0.23 eV off on average, or 20% of the gap (54% at worst), and mostly too high, where guessing mid-gap is 26% off. Any that it didn't find in the gap (2) count as at its edge. That missed our pass mark, since it lacked over a fifth of the levels. It gave no value for 1 more. As it's run here, against 31 measured levels of 4d and 5d metals on a site (21 in Si or Ge), this method was 0.17 eV off on average, or 13% of the gap (32% at worst), and mostly too high, where guessing mid-gap is 25% off. Any that it didn't find in the gap (6) count as at its edge. That passed our mark. It gave no value for 2 more. For impurities of all sorts it missed our pass mark in Ge, since it lacked over a fifth of the levels and it often mistook the change from one guest to another: 30 levels were 23% of the gap off on average, and mostly too high. The tests of the method as it's run here weren't blind: the calculation, and our rules for which values count, were refined after results on those cases had been seen, though nothing was fitted to them."}, "values": {"host_band_gap_eV": 0.54, "stable_charges": [0], "further_charges_may_be_stable": true, "transition_levels": []}}}, "agreement": "The functionals r²SCAN+rVV10, HSE06 and DD-RSH-CAM agree that this defect stays neutral, with no donor or acceptor level. Further charges may be stable in each. These results aren't independent: the hybrids start from r²SCAN+rVV10's structures and spins, or from each other's, and try no other charge, and r²SCAN+rVV10 takes HSE06's band edges.", "formation_energy_from_the_elements_in_mid_gap": {"about": "The guest comes from its element at 0 K, and any atom that it replaces returns to its own, so no compound limits their chemical potentials. The Fermi level is in the middle of HSE06's gap, and each method has its own lowest charge there. The elements have r²SCAN's structures and magnetic orders in each method, but for weak moments and moves worth under 0.05 eV, and any change that r²SCAN found in a larger supercell is added in each. Unless it's noted otherwise, the r²SCAN and rev-vdW-DF2 values are VASP's, shifted by our DFT code's difference from it on single points in r²SCAN. The HSE06 value comes from the same code and supercells as its levels, with no dispersion forces. The rev-vdW-DF2 value comes from single points in VASP on r²SCAN's structures and spins, at each charge within 0.5 eV of the lowest in r²SCAN. HSE06's and rev-vdW-DF2's formation energies haven't been checked against measurements. HSE06's value rests on elemental Pt, and a hybrid is poorly suited to a metal with partly filled d bands.", "r²SCAN+rVV10": {"program": "VASP, shifted towards our DFT code", "charge": 0, "energy_eV": 0.68}, "HSE06": {"program": "our DFT code", "charge": 0, "energy_eV": 0.43, "by_charge_with_fermi_level_at_valence_band_top_eV": {"0": 0.43}}, "rev-vdW-DF2": {"program": "VASP, shifted towards our DFT code", "charge": 0, "energy_eV": 0.92}, "agreement": {"on_the_sign": "they agree", "spread_eV": 0.49, "spread_as_percent_of_the_mean_size": 72}}, "explaining_quantities": {"about": "These are for the first supercell, and the charges that came out stable, except those whose energy is only an estimate. Each functional relaxes from the last one's structure, and stops once it's predicted to gain under 8 meV more (16 in r²SCAN, after its first step), so distances may be a few hundredths of an Å off its own minimum, or still the last one's. One k-point can split bonds that should be equal, by as much as 6% for a soft centre in a narrow gap, and so a splitting of that size doesn't show a real distortion. A guest's move off its site may be false too. Orbitals are Kohn–Sham ones at the supercell's one k-point, which misses the band edges, and count from that functional's own valence-band top with no correction for the cell's charge, so they aren't transition levels. The nearest atoms needn't all be bonded.", "host_band_edges_on_r²SCAN+rVV10's_structure_with_the_mean_potentials_aligned": {"r²SCAN+rVV10": {"valence_band_top_eV": 0.0, "conduction_band_bottom_eV": 0.52}, "HSE06": {"valence_band_top_eV": -0.11, "conduction_band_bottom_eV": 0.61}}, "host_static_permittivity_in_r²SCAN_principal_values": [39.2, 105.8, 105.8], "r²SCAN+rVV10": {"moments_and_shares": "within VASP's atomic spheres", "by_charge": {"0": {"nearest_atoms_Å": {"Ge": [2.41, 2.41], "Te": [2.55, 2.57]}, "largest_move_of_a_host_atom_Å": 0.41, "the_cell's_moment_μB": 0, "highest_filled_orbital": {"eV": -0.12, "percent_on_the_guest": 11}, "lowest_empty_orbital": {"eV": 0.76, "percent_on_the_guest": 4}}}}, "HSE06": {"moments_and_shares": "Hirshfeld's and Voronoi's, in our DFT code", "by_charge": {"0": {"nearest_atoms_Å": {"Ge": [2.43, 2.43], "Te": [2.57, 2.57]}, "largest_move_of_a_host_atom_Å": 0.42, "the_cell's_moment_μB": 0, "highest_filled_orbital": {"eV": -0.16, "percent_on_the_guest": 7}, "lowest_empty_orbital": {"eV": 1.03, "percent_on_the_guest": 2}}}}, "DD-RSH-CAM": {"moments_and_shares": "Hirshfeld's and Voronoi's, in our DFT code", "by_charge": {"0": {"nearest_atoms_Å": {"Ge": [2.43, 2.43], "Te": [2.57, 2.58]}, "largest_move_of_a_host_atom_Å": 0.43, "the_cell's_moment_μB": 0, "highest_filled_orbital": {"eV": -0.18, "percent_on_the_guest": 6}, "lowest_empty_orbital": {"eV": 0.81, "percent_on_the_guest": 1}}}}}, "structure": {"host": {"relaxed_in": "r²SCAN+rVV10", "relaxed_by": "our DFT code", "cell": {"a": 4.171, "c": 10.808}, "sites": [["Ge", "3a", 0, 0, 0], ["Te", "3a", 0, 0, 0.4678]], "starting_structure": "a calculated one from the Materials Project"}, "defect_in_r²SCAN+rVV10": {"supercell_vectors_Å": [[0.0, 0.0, -10.808], [10.428, 6.021, -3.603], [0.0, -12.042, -3.603]], "the_16_nearest_atoms_from_the_guest_by_charge_Å": {"0": [["Ge", -1.45, 1.91, 0.27], ["Ge", 0.93, -2.21, 0.27], ["Te", -1.14, -0.66, -2.18], ["Te", 1.2, 0.69, 2.16], ["Ge", 3.05, 1.75, 0.43], ["Te", 1.05, 2.98, -1.79], ["Te", 3.11, -0.59, -1.79], ["Ge", 0.97, 0.56, -3.49], ["Ge", -3.19, -1.85, 0.38], ["Te", -1.1, -3.11, 1.89], ["Te", -3.24, 0.6, 1.89], ["Ge", -1.09, -0.63, 3.86], ["Te", -1.02, 4.19, 1.9], ["Te", 3.12, -2.98, 1.9], ["Te", 0.99, -4.25, -1.83], ["Te", -3.19, 2.98, -1.83]]}}}, "notes": {"on all the methods": ["Charges from +4 to 0 were calculated, in a supercell of 50 atoms whose images lie 10.8 Å apart. There, at one mean-value k-point, away from Γ, VASP relaxed 49 defect structures with PBEsol, and then, with r²SCAN+rVV10, the best at each charge that the defect held. A relaxation stops, often at its first step in the second functional, once it is predicted to gain under 4 meV more in the first or 8 meV in the second (16 after its first step), and that gain is counted. One that runs out of steps may have up to 50 meV left. The size correction (after Kumagai and Oba) uses a static permittivity of 39 to 106 by axis. Of the structures in PBEsol, 24 began from random places, at charges of +1 and 0. Where PBEsol left other forms near the best there, the lowest few were relaxed in r²SCAN+rVV10 too. Last, five in PBEsol began from the best structure of a nearby charge, which led to a lower state at a charge of +2 and 0. That stage, with its finds carried to nearby charges, lowered the first supercell's own state by 0.56 eV at +2 and 0.13 eV at 0.", "Only its likeliest places and some random ones were calculated, so a lower one may have been missed.", "A guest that takes a host atom's site, and leaves that atom between the others, can count as this defect too, but the search often misses such forms. The values aren't compared with those of the two as separate defects, which may cost less.", "Only the nearest neighbours are listed, so longer bonds may be left out.", "Every value leaves out spin–orbit coupling, which in r²SCAN+rVV10 narrows the host's gap by 0.10 eV (20%). It is strong in the 5d shell of Pt, so any level or spin that involves that shell is less sure.", "The host was relaxed with its symmetry kept. On a coarser k-mesh that both codes took, VASP's gap with the supercell's PAW files differs from our DFT code's in HSE06 by −0.020 eV (−2.7%), and in DD-RSH-CAM by +0.030 eV (+5.5%).", "DD-RSH-CAM's share of exact exchange comes from the electronic permittivity in r²SCAN, and wasn't made self-consistent. Fitted to the screening in the random-phase approximation on r²SCAN's bands, its inverse range is 1.21 Å⁻¹.", "The search can still miss a lower structure. In 91 settled defects of a random sample, twelve further random starting structures at each charge that they held lowered the least energy at some Fermi level by over 0.1 eV in 11, in r²SCAN's first supercell. The median of those falls was 0.4 eV (17% of the gap), and the largest 1.9 eV. Counting unstable charges too, 27 of 424 states fell by over 0.1 eV. This record's values include no such further random structures.", "At a charge of 0, the search's last stage replaced its earlier state, for a gain of under 0.5 eV. That earlier state could still be the lower in a larger supercell or a hybrid.", "To scale any error here, 0.1 eV is 14% of this crystal's gap in HSE06. The tests and other runs of ours that the methods' notes cite mostly used earlier builds of the programs."], "on r²SCAN+rVV10": ["Aligned by the mean electrostatic potential, HSE06's valence-band top lies 0.11 eV below r²SCAN+rVV10's, and its conduction-band bottom 0.09 eV above r²SCAN+rVV10's, whose gap is 0.52 eV with the supercell's settings. Unless it is said below, a deep level stays put while those edges move, so its depth changes by that edge's shift.", "With r²SCAN+rVV10, VASP also relaxed the states that are stable or nearly so in a larger supercell, of 100 atoms whose images lie 14.0 Å apart, and corrected them likewise. That changed their energies by +0.09 eV at +2, +0.11 eV at +1 and +0.09 eV at 0. In that cell they and the perfect crystal were last relaxed with four k-points in place of one, which by itself changed their energies by up to 0.09 eV, except that a state with a trapped or a widely spread carrier kept one, and takes that change from a state without it. One k-point had distorted the perfect crystal there, by 0.06 Å (root mean square), which the four undid. The first supercell keeps such a distortion, of 0.04 Å in r²SCAN+rVV10, so its structures are less sure. The results include those changes, while the structures are the first cell's. Any other charge takes the change of the nearest one that was repeated. Counting from the valence-band top, the first cell alone gave no level in the gap.", "The defect is neutral at every Fermi level, with no level in the gap. No positive state was found to be stable in the gap (though the crossing (+1/0) lies only 0.11 eV inside the valence band).", "At a charge of 0, it has 2 Ge at 2.41 Å and 2 Te at 2.56 Å.", "From its element at 0 K, whatever else that would form, it costs 1.45 eV less.", "Where Pt has a partly filled d or f shell, its levels are less sure, since r²SCAN misplaces such a shell. No run was made at a negative charge, since the search stops where PBEsol shows no level of the defect's own for more electrons, so such a state isn't ruled out. At a charge of +1 the defect misses being stable only because an empty level with a wide orbital is taken to move with the valence-band top. If that level is really the defect's own, the defect may turn positive in the gap after all.", "With the Fermi level at the valence-band top, the formation energy is 3.80 eV at a charge of +4 and 3.29 eV at +3. By these runs those charges are never stable, and in a larger cell the defect may not keep them.", "At a charge of +2 and +1, where it isn't stable, the last carriers may be the band's own, which only so small a cell holds near the defect.", "The chemical potentials rest on energies at 0 K in r²SCAN+rVV10, by our DFT code, of the elements, the host and any competing phases, each relaxed within its symmetry and searched for lower magnetic states in small cells. Those phases were picked from lists of known and predicted crystals by earlier calculations and learned potentials' estimates, so one may have been missed. Unmeasured cells that seem to be only the host with a little of the guest weren't counted.", "The potentials depend on a compound of which our lists have no measured structure. If it isn't really so stable, the defect would usually cost less."], "on HSE06": ["Our DFT code then relaxed the perfect cell and five of the defect's structures in HSE06, on the same lattice but without dispersion forces. The perfect cell's atoms moved by up to 0.01 Å, which gained 0.01 eV, and the defect's structures were given the same moves beforehand. The valence-band top and the gap of 0.72 eV are HSE06's by our DFT code for the crystal's own cell, whose atoms were relaxed likewise, but on a k-mesh and with its symmetry kept. That hardly changed the gap.", "At each structure's end our DFT code searched for a lower electronic state, with the net spin free. The atoms were held in that search, so it can miss a state that is lower only once they have moved. For the states that count it found none more than 0.03 eV lower.", "With r²SCAN+rVV10, VASP also relaxed the states that are stable or nearly so in a larger supercell, of 100 atoms whose images lie 14.0 Å apart, and corrected them likewise. That changed their energies by +0.09 eV at +2, +0.11 eV at +1 and +0.09 eV at 0. In that cell they and the perfect crystal were last relaxed with four k-points in place of one, which by itself changed their energies by up to 0.09 eV, except that a state with a trapped or a widely spread carrier kept one, and takes that change from a state without it. One k-point had distorted the perfect crystal there, by 0.06 Å (root mean square), which the four undid. The first supercell keeps such a distortion, of 0.04 Å in r²SCAN+rVV10, so its structures are less sure. HSE06 wasn't run in that cell, and its energies at those charges are given the same changes. Any other charge takes the change of the nearest one that was repeated.", "The defect is neutral at every Fermi level, with no level found in the gap. No positive state was found to be stable in the gap (though the crossing (+1/0) lies only 0.03 eV inside the valence band). No negative state was found to be stable in the gap.", "Counting from the valence-band top, the study from r²SCAN+rVV10's energies, in the same gap, has no level in the gap.", "At a charge of 0, it has 2 Ge at 2.43 Å and 2 Te at 2.57 Å.", "The defect's own relaxation in HSE06 gained 0.03 eV at +4, 0.11 eV at +3, 0.02 eV at +2, 0.01 eV at +1 and 0.01 eV at 0.", "Where Pt has a partly filled d or f shell, its levels are less sure, since its starting structures and spins come from semilocal functionals, and a hybrid too can misplace such a shell. No run was made at a negative charge, since the search stops where PBEsol shows no level of the defect's own for more electrons, so such a state isn't ruled out."], "on DD-RSH-CAM": ["Our DFT code then relaxed the perfect cell and five of the defect's structures in DD-RSH-CAM, on the same lattice but without dispersion forces. The perfect cell's atoms moved by up to 0.01 Å, which gained 0.01 eV, and the defect's structures were given the same moves beforehand. The valence-band top and the gap of 0.54 eV are DD-RSH-CAM's by our DFT code for the crystal's own cell, whose atoms were relaxed likewise, but on a k-mesh and with its symmetry kept. That narrowed the gap by 0.01 eV. DD-RSH-CAM's share of exact exchange falls from 100% at short range to 3% at long range, which is the inverse of the crystal's electronic permittivity, and is half way between at 0.4 Å.", "At each structure's end our DFT code searched for a lower electronic state, with the net spin free. The atoms were held in that search, so it can miss a state that is lower only once they have moved. For the states that count it found none more than 0.03 eV lower.", "With r²SCAN+rVV10, VASP also relaxed the states that are stable or nearly so in a larger supercell, of 100 atoms whose images lie 14.0 Å apart, and corrected them likewise. That changed their energies by +0.09 eV at +2, +0.11 eV at +1 and +0.09 eV at 0. In that cell they and the perfect crystal were last relaxed with four k-points in place of one, which by itself changed their energies by up to 0.09 eV, except that a state with a trapped or a widely spread carrier kept one, and takes that change from a state without it. One k-point had distorted the perfect crystal there, by 0.06 Å (root mean square), which the four undid. The first supercell keeps such a distortion, of 0.04 Å in r²SCAN+rVV10, so its structures are less sure. DD-RSH-CAM wasn't run in that cell, and its energies at those charges are given the same changes. Any other charge takes the change of the nearest one that was repeated.", "The defect is neutral at every Fermi level, with no level found in the gap. No positive state was found to be stable in the gap (though the crossing (+1/0) lies only 0.12 eV inside the valence band). No negative state was found to be stable in the gap.", "Counting from the valence-band top, the study from r²SCAN+rVV10's energies, in HSE06's gap of 0.7 eV, has no level in the gap.", "At a charge of 0, it has 2 Ge at 2.43 Å and 2 Te at 2.58 Å.", "The defect's own relaxation in DD-RSH-CAM gained 0.01 eV at +4, 0.07 eV at +3, 0.01 eV at +2, 0.01 eV at +1 and 0.01 eV at 0.", "Where Pt has a partly filled d or f shell, its levels are less sure, since its starting structures and spins come from semilocal functionals, and a hybrid too can misplace such a shell. No run was made at a negative charge, since the search stops where PBEsol shows no level of the defect's own for more electrons, so such a state isn't ruled out."]}, "run_times": ["HSE06 single point, with a search for lower states, in our DFT code (50 atoms): 11 s on one H200.", "HSE06 relaxation, with a search for lower states, in our DFT code (50 atoms): 14 s on one H200.", "HSE06 band edges of the host in our DFT code, 2 runs (2 atoms): 5 to 11 s each on 16 vCPUs (AMD EPYC, Intel Xeon).", "HSE06 relaxation of the host's own cell in our DFT code (2 atoms): 12 s on 8 vCPUs (AMD EPYC).", "HSE06 relaxation, with a search for lower states, in our DFT code, 6 runs (50 to 51 atoms): 228 to 734 s each on 8 vCPUs (AMD EPYC, Intel Xeon).", "DD-RSH-CAM single point, with a search for lower states, in our DFT code (50 atoms): 24 s on one H200.", "DD-RSH-CAM relaxation, with a search for lower states, in our DFT code (50 atoms): 16 s on one H200.", "DD-RSH-CAM band edges of the host in our DFT code, 2 runs (2 atoms): 7 to 8 s each on 16 vCPUs (AMD EPYC).", "DD-RSH-CAM relaxation of the host's own cell in our DFT code (2 atoms): 9 s on 8 vCPUs (AMD EPYC).", "DD-RSH-CAM relaxation, with a search for lower states, in our DFT code, 5 runs (51 atoms): 339 to 824 s each on 8 vCPUs (AMD EPYC, Intel Xeon).", "HSE06 single point of a reference in our DFT code (1 atoms): 9 s on 8 vCPUs (AMD EPYC).", "r²SCAN+rVV10 single point, with a search for lower states, in our DFT code, 2 runs (50 to 51 atoms): 64 to 86 s each on 8 vCPUs (AMD EPYC, Intel Xeon).", "r²SCAN+rVV10 single point of a reference in our DFT code (1 atoms): 4 s on 8 vCPUs (AMD EPYC)."]}